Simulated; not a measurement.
{"formula": "MnZnSn4", "space_group": "I4/mcm", "property": "magnetic moments under pressure", "method": {"name": "r²SCAN, from cells of slightly less and more volume with the shape and atoms relaxed, at 0 K", "program": "dft", "known_error": "In our tests of r²SCAN on three strongly magnetic metals, the net moment's fall with pressure was within 12% of the measured one in two of them, but three times too small in YFe₂, and in 29 crystals whose d ln m/d ln V was 1 or more, another meta-GGA found no magnetic order in half, and typically differed by a factor of two in the rest."}, "notes": ["The values leave out spin–orbit coupling.", "The remaining notes are on the crystal's structure and ground state.", "r²SCAN puts grey tin, the reference for Sn, about 0.1 eV per atom too far below white tin, the metal (against the real difference in Mehl et al., arXiv:2010.07168). So a metal's formation energy can be about 0.1 eV too high for each Sn atom, as our fit to measured intermetallics also finds, with a wide scatter. That changes its energy above the hull only where elemental Sn is a competing phase.", "r²SCAN can give a metal moments that are too large, or that the real one lacks, and can choose the wrong order."], "values": {"log_moment_slope_with_log_volume": 0.89, "hydrostatic_bulk_modulus_GPa": 52.7}, "structure": {"cell": {"a": 6.902, "c": 11.245}, "sites": [["Mn", "4a", 0, 0, 0.25], ["Zn", "4c", 0, 0, 0], ["Sn", "16l", 0.157, 0.657, 0.1358]], "relaxed_in": "r²SCAN", "starting_structure": "a calculated one from the Alexandria database"}, "ground_state": {"method": "r²SCAN", "program": "dft", "energy_above_hull_meV_per_atom": 138, "magnetic_order": "antiferromagnetic"}, "notes_on_the_results": {"notes": ["With 2% less and more volume (steps of 0.02 in ln V), and the shape and atoms relaxed, in the same magnetic order, the pressure changes by +1.10 and −1.01 GPa, which is a bulk modulus of 52.7 GPa. Each 1% of volume changes a by 0.39% and c by 0.21%.", "The integral of the spin density's size, which is 0.74 μB per atom, changes by −1.85% when squeezed and by +1.70% when stretched, so d ln m/d ln V is 0.89."]}, "run_times": {"this_property": ["r²SCAN relaxation in a fixed cell, 5 runs (12 atoms, 7×7×7 k-mesh, spin-polarised): from 32 s (1 step) to 83 s (3 steps) on 16 vCPUs (Intel Xeon), summing to 4.7 min."]}}